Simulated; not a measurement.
{"formula": "CsZn4P3", "space_group": "P4/mmm", "property": "effective masses", "method": {"name": "r²SCAN without spin–orbit coupling or phonons, as the bare bands' conductivity masses, averaged over each edge's carriers at 300 K", "program": "The DFT code and BoltzTraP2 26.3.1"}, "notes": ["A carrier's mass is the harmonic mean over directions.", "The distance to the next band is the least at one k-point, among the states within 0.1 eV of the edge.", "Spin–orbit coupling splits a degenerate valence top, and can make the holes' density-of-states mass lighter."], "caution": "Some of these results are doubtful; see the notes after them.", "values": {"electron_mass_mₑ": 0.25, "electron_masses_by_direction_mₑ": {"in the ab plane": 0.17, "along c": 28}, "electron_density_of_states_mass_mₑ": 0.6, "effective_density_of_conduction_states_at_300_K_per_cm3": 1.2e+19, "conduction_bottom_at": "Γ", "distance_to_the_next_conduction_band_eV": 1.13, "hole_mass_mₑ": 0.65, "hole_masses_by_direction_mₑ": {"in the ab plane": 0.46, "along c": 3.5}, "hole_density_of_states_mass_mₑ": 1.8, "effective_density_of_valence_states_at_300_K_per_cm3": 6.2e+19, "valence_top_at": "Γ", "distance_to_the_next_valence_band_eV": 0.0}, "structure": {"cell": {"a": 4.056, "c": 10.421}, "sites": [["Cs", "1a", 0, 0, 0], ["Zn", "4i", 0, 0.5, 0.3491], ["P", "1b", 0, 0, 0.5], ["P", "2h", 0.5, 0.5, 0.227]], "relaxed_in": "r²SCAN", "starting_structure": "a measured one from the Crystallography Open Database"}, "ground_state": {"method": "r²SCAN", "program": "dft", "energy_above_hull_meV_per_atom": 0, "magnetic_order": "none"}, "notes_on_the_results": {"notes": ["Two bands meet at the valence top.", "The gap of these bands, 0.39 eV, is well under HSE06's with spin–orbit coupling, 0.87, so a light band's mass is probably too light.", "The remaining notes are on the crystal's structure and ground state.", "Learned potentials relaxed some other structures of this formula and put them higher, and DFT didn't calculate them, so one may still be lower.", "In r²SCAN, a gap as narrow as this crystal's is often half the real one, or less."], "on_the_method": {"known_error": "These bands' gap is far from HSE06's, which our tests don't cover, and a light band's mass can then be off by a factor of two or more."}}, "run_times": {"this_property": ["r²SCAN single point with band energies, 2 runs (8 atoms, 128 k-points): 10 s (bands at 40 k-points) and 12 s (bands at 93 k-points) on 4 vCPUs (AMD EPYC).", "r²SCAN single point with band energies, 4 runs (8 atoms, 128 k-points): from 6 s (bands at 252 k-points) to 8 s (bands at 320 k-points) on 16 vCPUs (AMD EPYC), summing to 28 s.", "BoltzTraP2, band interpolation and Boltzmann transport (8 atoms, 4 bands, 586 irreducible k-points): 16 s on 4 vCPUs (Intel Xeon).", "Together these used 10 vCPU-minutes."]}}